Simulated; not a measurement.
{"formula": "RbBiHgCl6", "space_group": "P-31c", "property": "Bader charges", "method": {"name": "r²SCAN+rVV10, with Bader's analysis of the density", "program": "our DFT code", "known_error": "In our tests on over 100 crystals, our DFT code's and VASP's mean charges of an element differed by 0.01 e in the median, and by about 0.3 e at most, in perchlorates, where our DFT code's match a calculation with all the electrons."}, "notes": ["A Bader charge is not an oxidation state: in a salt it's usually smaller, and in an alloy it also counts how the atoms share the space.", "Our own script averages the atoms' charges, and gives any maximum of the density on a bond between two like atoms of a non-metal or metalloid to those atoms.", "The values leave out spin–orbit coupling."], "caution": "The crystal's structure or ground state is in some doubt; see the notes after the results.", "structure": {"cell": {"a": 7.027, "c": 13.698}, "sites": [["Rb", "2b", 0, 0, 0], ["Bi", "2c", "1/3", "2/3", 0.25], ["Hg", "2d", "2/3", "1/3", 0.25], ["Cl", "12i", 0.0046, 0.3792, 0.6361]], "relaxed_in": "r²SCAN+rVV10", "starting_structure": "a calculated one from the Alexandria database"}, "values": {"mean_charges_e": {"Rb": 0.88, "Bi": 1.76, "Hg": 0.97, "Cl": -0.6}, "mean_basin_volumes_Å3": {"Rb": 29.3, "Bi": 20.5, "Hg": 19.9, "Cl": 35.0}}, "ground_state": {"method": "r²SCAN+rVV10", "program": "our DFT code", "energy_above_hull_meV_per_atom": 42, "magnetic_order": "none"}, "notes_on_the_results": {"notes": ["The basins leave out 4% of the cell, where the density is under 0.001 electrons per bohr³.", "The remaining notes are on the crystal's structure and ground state.", "Spin–orbit coupling narrows the gap in r²SCAN+rVV10 little, if at all. In our tests on such compounds of Pb, Bi or Po, that gap was typically 20 to 30% narrower than HSE06's, which may itself be too wide."]}, "run_times": {"this_property": ["Our DFT code, r²SCAN+rVV10 single point with Bader charges (18 atoms, 75 k-points): 11 s on 16 vCPUs (Intel Xeon)."]}}